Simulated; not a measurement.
{"formula": "SiC", "crystal": "3C-SiC", "space_group": "F-43m", "property": "how much a point defect lowers the lattice thermal conductivity", "of": {"defect": "K on C's site", "site": "4c (0.25, 0.25, 0.25)", "charge": 3, "unpaired_electrons": 0, "guest's_distance_from_that_site_in_r²SCAN_Å": 0.0, "masses_amu": {"K": 39.1, "C": 12.0}, "1e20_per_cm3_as_percent_of_the_atoms": 0.1}, "series": ["Defects on C's site in 3C-SiC, at a charge of +3, as scatterers of heat", "K on C's site in 3C-SiC, at each charge, as a scatterer of heat", "K on C's site in different crystals, at a charge of +3, as a scatterer of heat"], "method": {"programs": "VASP 6.6.1 for the forces, phono3py 4.13 for three-phonon scattering and the Boltzmann equation, FourPhonon 1.3 for four-phonon scattering, and our own scripts for the sum over the three lowest branches, isotope scattering (by Tamura's formula), relaxations, force constants and T-matrix", "steps": ["The defect's spin and starting structure were taken from a separate search of ours in VASP, among several structures. By that search's energies in r²SCAN, set against HSE06's band edges, this is its stable charge for Fermi levels from 0.59 to 1.3 eV above the valence-band top, in a gap of 2.23 eV.", "It was relaxed in r²SCAN in supercells of 64 and 216 sites, and from r²SCAN's structure in HSE06 and in PBEsol in 64, each at that method's own lattice constants, in a uniform background charge. Since one k-point can distort a defect in the small supercell, r²SCAN relaxed it there with 4 symmetric ones, and the force that one alone then leaves was taken out of the other two methods' relaxations. Its distances and stretching constants are given for the large supercell in r²SCAN, and for the small one in the other two.", "In each of those, force constants were calculated for the guest and its first neighbours, and for any far-moved or spin-bearing atoms and their neighbours, by moves of ±0.02 Å, with symmetry used for equivalent atoms. HSE06 and PBEsol take the change from the small supercell to the large one from r²SCAN. Further out, to about 8 Å, the change in the force constants comes from the defect's strain and the pure crystal's third-order constants.", "Each phonon's rate of scattering is the T-matrix's, which holds to all orders for one defect in an endless crystal (after Mingo and others, 2010). It's averaged over the defect's orientations, multiplied by the concentration, and added to the phonon's other rates. A rate that is given for a frequency is a weighted mean over the phonons within about 12% of it, each scaled to it as the fourth power (or within about 20% and as the square, for the pure crystal's). So near a sharp resonance it can be far from the rate at that very frequency. Mass and bonds interfere, so their separate parts don't add up to the whole. A resonance here is a frequency at which one scattering channel's phase shift rises through an odd multiple of π/2, where that channel scatters as strongly as it can. It may be sharp or very broad, and is counted only if the shift goes on by at least 0.1π before it falls back. The shifts are found with the crystal's spectrum smoothed over about 0.2% of its highest frequency, so a resonance that needs a sharper feature of that spectrum, such as a flat band's edge, isn't counted. In 200 tests on coarser grids of frequencies and wavevectors, 96% gave the same result within 3%. In the others the lowest resonance moved by up to 60%, or was found on only one grid.", "The pure crystal was relaxed in each method, at 0 K and with no thermal expansion. HSE06's was relaxed in r²SCAN with the hybrid's change in the forces and stress added, as found in a supercell of 64 atoms.", "Its harmonic force constants come from moving each atom by ±0.02 Å, in r²SCAN in a supercell of 216 atoms. HSE06's and PBEsol's are those, plus the method's own difference from r²SCAN in 64 atoms. Each supercell has one k-point, away from Γ, and a cutoff of 420 eV. The dipoles' long-range part has VASP's Born charges in PBEsol, and the electronic permittivity in r²SCAN from our DFT code. It's multiplied by 1.02 in HSE06 and 0.92 in PBEsol, as fitted to their distant force constants.", "Its third- and fourth-order constants were fitted to the forces in small, randomly shaken supercells, in r²SCAN and in PBEsol. HSE06 has no fit of its own. It takes r²SCAN's, with the third order multiplied by 1.02, the ratio of the two methods' cubic forces in one shaken supercell.", "The conductivity is the lattice's alone, with three-phonon, four-phonon and natural isotope scattering, and is a mean over directions unless one is named. Relaxation times were summed over a mesh of 29,791 wavevectors, except in the three lowest branches, which our own script summed over 6,000 distinct ones that crowd towards Γ. There the three- and four-phonon rates are interpolated, with the three-phonon ones near Γ calculated on meshes two and four times as fine. For longer waves than were calculated, both are taken to fall as the square of the frequency. What the full solution of the Boltzmann equation adds to the relaxation times' result was taken from a mesh of 9,261 wavevectors, and the tunnelling between branches was added."], "known_error": "This method missed our pass mark against measurements at 300 K. For 11 impurities that give few free carriers, r²SCAN's added thermal resistivity is typically off by a factor of 1.6, either way, where the mark was 1.5. The worst three are off by 2.5 to 3, and the conductivity itself typically by 22%. Of 21 pairs of their samples that differ clearly, 15 are in the right order. A twelfth impurity gave no result. It's much worse for dopants that give free carriers. For five in Si, 3C-SiC and GaN, the measured added resistivity is typically four times r²SCAN's, and can be far more, probably because the carriers' own scattering is left out. So these values aren't those of a crystal with that many free carriers. The change in the force constants is cut off beyond the nearest atoms, in every method alike. Against r²SCAN's own forces for a frozen sound wave, on ten dopants, that put the bonds' part of the scattering off by about 10% in the middle of the acoustic band, and by a typical factor of 1.5 (2.7 at worst) at the lowest frequencies tested, either way. Against published calculations of 12 defects, r²SCAN's added resistivity is within 40% for nine. For three shallow dopants it's about two to four times smaller than theirs, which we haven't explained."}, "results": {"r²SCAN": {"mean_conductivity_at_300_K_without_free_carriers_W_per_m_K": {"pure": 477, "1e17 per cm³": 475, "1e18 per cm³": 460, "1e19 per cm³": 376, "1e20 per cm³": 181, "1e21 per cm³": 52.5}, "defects_per_cm3_that_lower_it_by": {"a tenth": 3.5e+18, "half": 5.2e+19}, "with_1e20_defects_per_cm3": {"fall_at_300_K_percent": 62, "added_thermal_resistivity_at_300_K_m_K_per_kW": 3.4, "conductivity_at_300_K_with_part_of_the_scattering_W_per_m_K": {"the change of mass alone": 320, "the change of the bonds alone": 186}, "other_conductivities_W_per_m_K": {"at 200 K": {"pure": 921, "with_defects": 240}, "at 400 K": {"pure": 317, "with_defects": 148}, "at 600 K": {"pure": 190, "with_defects": 109}, "with boundaries that limit free paths to 20 nm, at 300 K": {"pure": 37.9, "with_defects": 28.0}, "with boundaries that limit free paths to 100 nm, at 300 K": {"pure": 115, "with_defects": 60.0}, "with boundaries that limit free paths to 1000 nm, at 300 K": {"pure": 282, "with_defects": 99.6}}, "below_which_half_of_the_heat_is_carried_by_relaxation_times_at_300_K": {"frequency_THz": {"pure": 5.7}, "free_path_nm": {"pure": 470}}, "mean_scattering_rates_of_phonons_at_300_K_per_ns": {"2 THz": {"by_their_mass_alone": 0.064, "in_the_pure_crystal": 1.9}, "3 THz": {"by_their_mass_alone": 0.37, "in_the_pure_crystal": 9.2}, "4 THz": {"by_their_mass_alone": 1.4, "in_the_pure_crystal": 8.1}, "6 THz": {"by_their_mass_alone": 13}, "8 THz": {"by_their_mass_alone": 61, "in_the_pure_crystal": 28}, "12 THz": {"by_their_mass_alone": 27, "in_the_pure_crystal": 100}}}, "lowest_resonance": {"frequency_THz": 3.2}, "the_guest's_neighbours": [{"to": "4 Si", "distance_Å": 2.61, "stretching_constant_eV_per_Å2": 5.6}], "C's_neighbours_in_the_pure_crystal": [{"to": "4 Si", "distance_Å": 1.89, "stretching_constant_eV_per_Å2": 10.0}], "principal_stiffnesses_against_moving_that_atom_alone_eV_per_Å2": {"K": [6.2, 6.2, 6.2], "C in the pure crystal": [25.4, 25.4, 25.4]}}, "HSE06": {"mean_conductivity_at_300_K_without_free_carriers_W_per_m_K": {"pure": 517, "1e17 per cm³": 514, "1e18 per cm³": 496, "1e19 per cm³": 399, "1e20 per cm³": 185, "1e21 per cm³": 54.0}, "defects_per_cm3_that_lower_it_by": {"a tenth": 3.1e+18, "half": 4.6e+19}, "with_1e20_defects_per_cm3": {"fall_at_300_K_percent": 64, "added_thermal_resistivity_at_300_K_m_K_per_kW": 3.5, "conductivity_at_300_K_with_part_of_the_scattering_W_per_m_K": {"the change of mass alone": 341, "the change of the bonds alone": 191}, "other_conductivities_W_per_m_K": {"at 200 K": {"pure": 986, "with_defects": 244}, "at 400 K": {"pure": 344, "with_defects": 152}, "at 600 K": {"pure": 207, "with_defects": 114}, "with boundaries that limit free paths to 20 nm, at 300 K": {"pure": 39.1, "with_defects": 28.6}, "with boundaries that limit free paths to 100 nm, at 300 K": {"pure": 121, "with_defects": 61.3}, "with boundaries that limit free paths to 1000 nm, at 300 K": {"pure": 305, "with_defects": 102}}, "below_which_half_of_the_heat_is_carried_by_relaxation_times_at_300_K": {"frequency_THz": {"pure": 5.8}, "free_path_nm": {"pure": 510}}, "mean_scattering_rates_of_phonons_at_300_K_per_ns": {"2 THz": {"by_their_mass_alone": 0.065, "in_the_pure_crystal": 1.9}, "3 THz": {"by_their_mass_alone": 0.37, "in_the_pure_crystal": 8.5}, "4 THz": {"by_their_mass_alone": 1.4, "in_the_pure_crystal": 7.4}, "6 THz": {"by_their_mass_alone": 13, "in_the_pure_crystal": 22}, "8 THz": {"by_their_mass_alone": 61, "in_the_pure_crystal": 28}, "12 THz": {"by_their_mass_alone": 27, "in_the_pure_crystal": 91}}}, "lowest_resonance": {"frequency_THz": 3.3}, "the_guest's_neighbours": [{"to": "4 Si", "distance_Å": 2.59, "stretching_constant_eV_per_Å2": 5.6}], "C's_neighbours_in_the_pure_crystal": [{"to": "4 Si", "distance_Å": 1.88, "stretching_constant_eV_per_Å2": 10.5}], "principal_stiffnesses_against_moving_that_atom_alone_eV_per_Å2": {"K": [6.2, 6.2, 6.2], "C in the pure crystal": [26.1, 26.1, 26.1]}}, "PBEsol": {"mean_conductivity_at_300_K_without_free_carriers_W_per_m_K": {"pure": 463, "1e17 per cm³": 461, "1e18 per cm³": 447, "1e19 per cm³": 364, "1e20 per cm³": 170, "1e21 per cm³": 49.5}, "defects_per_cm3_that_lower_it_by": {"a tenth": 3.6e+18, "half": 4.9e+19}, "with_1e20_defects_per_cm3": {"fall_at_300_K_percent": 63, "added_thermal_resistivity_at_300_K_m_K_per_kW": 3.7, "conductivity_at_300_K_with_part_of_the_scattering_W_per_m_K": {"the change of mass alone": 310, "the change of the bonds alone": 173}, "other_conductivities_W_per_m_K": {"at 200 K": {"pure": 892, "with_defects": 226}, "at 400 K": {"pure": 306, "with_defects": 139}, "at 600 K": {"pure": 182, "with_defects": 103}, "with boundaries that limit free paths to 20 nm, at 300 K": {"pure": 37.5, "with_defects": 27.5}, "with boundaries that limit free paths to 100 nm, at 300 K": {"pure": 113, "with_defects": 58.6}, "with boundaries that limit free paths to 1000 nm, at 300 K": {"pure": 279, "with_defects": 97.7}}, "below_which_half_of_the_heat_is_carried_by_relaxation_times_at_300_K": {"frequency_THz": {"pure": 5.5}, "free_path_nm": {"pure": 510}}, "mean_scattering_rates_of_phonons_at_300_K_per_ns": {"2 THz": {"by_their_mass_alone": 0.075, "in_the_pure_crystal": 2.6}, "3 THz": {"by_their_mass_alone": 0.44, "in_the_pure_crystal": 8.7}, "4 THz": {"by_their_mass_alone": 1.7, "in_the_pure_crystal": 7.2}, "6 THz": {"by_their_mass_alone": 18}, "8 THz": {"in_the_pure_crystal": 32}, "12 THz": {"in_the_pure_crystal": 100}}}, "lowest_resonance": {"frequency_THz": 3.0}, "the_guest's_neighbours": [{"to": "4 Si", "distance_Å": 2.6, "stretching_constant_eV_per_Å2": 5.3}], "C's_neighbours_in_the_pure_crystal": [{"to": "4 Si", "distance_Å": 1.89, "stretching_constant_eV_per_Å2": 10.1}], "principal_stiffnesses_against_moving_that_atom_alone_eV_per_Å2": {"K": [5.6, 5.6, 5.6], "C in the pure crystal": [24.3, 24.3, 24.3]}}}, "structure": {"host": {"cell_in_Å": {"r²SCAN": {"a": 4.354}, "HSE06": {"a": 4.344}, "PBEsol": {"a": 4.358}}, "sites_in_r²SCAN": [["Si", "4a", 0.0, 0.0, 0.0], ["C", "4c", 0.25, 0.25, 0.25]], "starting_structure": "a measured one from the Crystallography Open Database"}, "the_guest's_place_in_r²SCAN_as_fractions_of_the_cell": [0.25, 0.25, 0.25], "nearby_atoms_in_r²SCAN_in_Å_from_the_guest_with_x_along_a_and_y_in_the_plane_of_a_and_b": [["K", 0.0, 0.0, 0.0], ["Si", -1.51, -1.51, -1.51], ["Si", 1.51, 1.51, -1.51], ["Si", 1.51, -1.51, 1.51], ["Si", -1.51, 1.51, 1.51], ["C", 2.2, 2.2, 0.02], ["C", -2.2, -2.2, 0.02], ["C", -2.2, 0.02, -2.2], ["C", -0.02, 2.2, -2.2], ["C", 2.2, 0.02, 2.2], ["C", -0.02, -2.2, 2.2], ["C", 2.2, -2.2, -0.02], ["C", 0.02, -2.2, -2.2], ["C", 2.2, -0.02, -2.2], ["C", -2.2, 2.2, -0.02], ["C", -2.2, -0.02, 2.2], ["C", 0.02, 2.2, 2.2]]}, "notes": {"on all the methods": ["These values are for this defect alone, spread at random, with no clusters or precipitates. The higher concentrations may be far more than the crystal can dissolve.", "A charged defect comes with free carriers or with other defects that balance its charge, and their own scattering is left out, as is any heat that carriers conduct. For a shallow dopant, the free carriers can scatter more than the dopant does.", "The charge's pull on the ions is included only within the supercell. In 16 tests in r²SCAN, carrying it on to 11 Å by Coulomb's law typically raised the added resistivity by about 10% (from −4 to +21%), so it's probably a little low here, unless other charges screen that pull. The rates at the lowest frequencies typically rose by half, and at most nearly threefold, while some others fell. In 56 more tests it moved the lowest resonance by over 10% in about a tenth, and at most by a factor of two.", "Spin–orbit coupling is left out.", "In r²SCAN, the added resistivity at 1e20 per cm³ changes by 6.3% without the finest mesh of wavevectors, by relaxation times.", "In the small supercell, one k-point leaves a force of up to 0.12 eV/Å in r²SCAN on the structure that was relaxed with several. So the defect feels its periodic images strongly there, and the other methods' differences from r²SCAN are less sure.", "The pure crystal's own force constants and scattering rates were calculated once beforehand, in 93 core-hours, which the runs below leave out.", "VASP prints its BRMIX warning once in a charged cell's first, rough run, since that starts from neutral atoms' density. That one is harmless."], "on r²SCAN": ["Left free, it lost some of the symmetry of r²SCAN's structure in the small supercell, but gained only 2 meV by that. The single k-point lacks that symmetry too and is the likely cause, so it was relaxed again with the symmetry held, and that is the structure used."], "on PBEsol": ["Left free, it lost some of the symmetry of r²SCAN's structure in the small supercell, but gained under 1 meV by that. The single k-point lacks that symmetry too and is the likely cause, so it was relaxed again with the symmetry held, and that is the structure used."]}, "run_times": ["r²SCAN relaxation in VASP, 3 runs (64 to 216 atoms): 351 to 994 s each on 32 vCPUs (AMD EPYC).", "r²SCAN relaxation in VASP (64 atoms): 38 s on 16 vCPUs (AMD EPYC).", "r²SCAN force constants in VASP (64 atoms): 373 s on 16 vCPUs (AMD EPYC).", "the change in the force constants, and the supercell's stability, 4 runs: 1 to 2 s each on 4 vCPUs (AMD EPYC, Intel Xeon).", "r²SCAN force constants in VASP, 3 runs (216 atoms): 737 to 1,184 s each on 32 vCPUs (AMD EPYC).", "the T-matrix, and the Boltzmann equation in phono3py, 3 runs: 295 to 317 s each on 16 vCPUs (Intel Xeon).", "the scattering's phase shifts, for any resonances, 3 runs: 66 to 86 s each on 16 vCPUs (AMD EPYC, Intel Xeon).", "HSE06 relaxation in VASP (64 atoms): 200 s on 16 vCPUs (AMD EPYC).", "HSE06 force constants in VASP (64 atoms): 864 s on 16 vCPUs (AMD EPYC).", "PBEsol relaxation in VASP, 2 runs (64 atoms): 48 to 130 s each on 16 vCPUs (AMD EPYC).", "PBEsol force constants in VASP (64 atoms): 273 s on 16 vCPUs (AMD EPYC)."]}